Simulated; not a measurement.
{"formula": "CoPd2Se6", "space_group": "C2/m", "property": "Bader charges", "method": {"name": "r²SCAN+rVV10, with Bader's analysis of the density", "program": "our DFT code", "known_error": "In our tests on over 100 crystals, our DFT code's and VASP's mean charges of an element differed by 0.01 e in the median, and by about 0.3 e at most, in perchlorates, where our DFT code's match a calculation with all the electrons."}, "notes": ["Sites are numbered by element in the order of the structure's list, and are given only where an element's atoms differ by 0.05 e or more.", "A Bader charge is not an oxidation state: in a salt it's usually smaller, and in an alloy it also counts how the atoms share the space.", "Our own script averages the atoms' charges, and gives any maximum of the density on a bond between two like atoms of a non-metal or metalloid to those atoms.", "Electrons between the atoms, as in an electride, count as an atom's unless the density has a maximum there."], "values": {"mean_charges_e": {"Co": 0.56, "Pd": 0.29, "Se": -0.19}, "charges_of_unlike_sites_e": {"Se1": -0.15, "Se2": -0.19, "Se3": -0.23}, "mean_basin_volumes_Å3": {"Co": 10.4, "Pd": 15.4, "Se": 24.3}}, "structure": {"cell": {"a": 10.833, "b": 3.672, "c": 11.093, "beta": 122.09}, "sites": [["Co", "2a", 0, 0, 0], ["Pd", "4i", 0.3341, 0, 0.6715], ["Se", "4i", 0.0971, 0, 0.4358], ["Se", "4i", 0.2277, 0, 0.216], ["Se", "4i", 0.4348, 0, 0.0932]], "relaxed_in": "r²SCAN+rVV10", "starting_structure": "a calculated one from the Alexandria database"}, "ground_state": {"method": "r²SCAN+rVV10", "program": "our DFT code", "energy_above_hull_meV_per_atom": 52, "magnetic_order": "none"}, "run_times": {"this_property": ["Our DFT code, r²SCAN+rVV10 single point with Bader charges (9 atoms, 540 k-points): 19 s on 16 vCPUs (AMD EPYC)."]}}